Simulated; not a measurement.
{"fragment": "SiHI2", "formula": "SiHI2", "covered_by": "(CH3)3CN*, 4 in the cell, or 2.4 a nm²", "face": "tetragonal MoSi₂(112)", "about": "Part of a network of reactions for the thermal atomic layer deposition of MoSi2 on itself. The slab was cut from the crystal at rev-vdW-DF2's lattice (a = 3.215, c = 7.867 Å), and is 8.3 Å thick, with its lowest 57% of atoms held and Si outermost. In rev-vdW-DF2 it had the lowest surface energy of 19 endings of 9 low-index faces that aren't polar, each in its smallest cell, at chemical potentials midway between those of the film's equilibria with its two neighbouring solids. In rev-vdW-DF2's tests of this slab with Cl, CO and an adatom, a finer k-mesh than the energies' moved an energy of adsorption by up to 0.02 eV (1.8%), a wider cell (where the site was the same) by 0.03 eV (2.3%), and more held layers by 0.09 eV (7.4%), where the percentages are of those energies' mean size. Its outer atoms shift off their symmetric places, in patterns that lie within 0.02 eV a cell of one another. The film is taken to be this form of the crystal, though it may grow in another, or be amorphous.", "method": "Plane-wave PAW DFT in our DFT code. rev-vdW-DF2 made the structures and vibrations, from starts that learned potentials proposed, and r²SCAN+rVV10, optB88-vdW and RPBE are single points on those structures. optB88-vdW is close kin to rev-vdW-DF2, so their agreement shows little. RPBE has no dispersion, so it binds large fragments too weakly, to the slab and to each other. A star marks what is adsorbed. Energies are electronic, with no zero-point energy unless they say so. PET-MAD ran with D3 dispersion. The slab is Mo32Si80, with its lowest 64 atoms held, in a cell of 1.65 nm² by 25 Å, with a dipole correction. Its k-mesh is 2×2 shifted for structures and 2×2 shifted for energies, which are extrapolated from a Gaussian smearing of 0.2 eV. Each energy had a search for lower electronic states. rev-vdW-DF2's also tested for a magnet, and the other methods have spin only where it found one. In a bond or a structure the slab's atoms are marked (s) and the layer's (l), and z is from the slab's highest atom under the layer alone. Atoms count as bonded within 1.22 times the sum of their covalent radii plus 0.1 Å, and hollows of different stacking aren't told apart. Wavenumbers are with the slab held still, so by the reduced mass the stretch of a bond to one of its atoms is too low, by up to about half where that atom is much the lighter. The layer is held still too, so the stretch of a heavy atom's bond to one of its light atoms can be several times too low. The layer's copies are spectators, and whatever the equation names is added to them. Every structure has that same count, which stay whole on the slab but are arranged anew, and its energy is taken against the layer alone, as its own search arranged it, which needn't be the lowest way. What is added can squeeze the spectators into the rest of a small cell, which can cost more than on a wide face at this coverage. Only a metal atom that is added, bare or in a complex, may bond to spectators, and not if one of its ligands is their like. Any other bond to one counts as another species, and so as another step. Whether such a layer would form, or last at a process's temperature, isn't tested here.", "the_layer_alone_in_rev-vdW-DF2": {"copies_by_their_bonds": {"N to 1 Mo and 2 Si": 4}}, "known_errors": ["Against 9 binding energies of H, O and small molecules on Ru, Rh and Ir, derived from measurements, the mean absolute error was 0.33 eV (29% of the mean size) in rev-vdW-DF2, 0.49 (43%) in r²SCAN+rVV10, 0.33 (29%) in optB88-vdW and 0.29 (25%) in RPBE. In rev-vdW-DF2, all of them were too strong. RPBE's error is mostly that of NH₃ and two alkanes, which it binds too weakly or not at all. In rev-vdW-DF2, 7 differences between them of over 0.2 eV (0.61 on average) were 25% off, and 100% had the right sign. So rev-vdW-DF2 missed our pass mark (0.2 eV and 25%, with differences under 50% off and 85% right in sign). Trends between faces are barely tested. No measured case had a halogen, a precursor or a large ligand, or was on Mo or a compound.", "That check is of clean faces. Among spectators only two values were checked, water's binding among O on Ru and CO's barrier to burning among O on Rh (with 0.44 of a layer, against the measured 0.5), and the mean absolute error was 0.18 eV (20% of the mean size) in rev-vdW-DF2, 0.33 (37%) in r²SCAN+rVV10, 0.18 (21%) in optB88-vdW and 0.27 (30%) in RPBE. These are too few for a pass.", "A lower arrangement may exist. A fragment that is no step's reactant has seldom had such a start.", "Of 161 random states and tops on covered faces, a search twice as long from another seed found one lower by over 0.1 eV for 29 (18%), by 1.12 eV at most, and only a higher one for 25. It found one for 1 of the 2 that had none.", "In 14 random cases with no spin in the narrower cells, VASP's r²SCAN+rVV10 gave the saddles' heights over their two ends within 0.008 eV of this program's on average (1.0% of their mean size), and 0.04 eV at worst."], "search": "The learned potential PET-MAD relaxed 72 starts, and then 32 changes to the lowest. Some were set aside, as it broke up (8 starts); it bonded to a spectator (1 start). Another learned potential relaxed the lowest again. DFT relaxed 2 of the proposed structures.", "reaction": "2 HI(g) + SiH4(g) → SiHI2* + 2.5 H2(g)", "its_energy_eV": {"covered": {"rev-vdW-DF2": -2.16, "r²SCAN+rVV10": -2.38, "optB88-vdW": -2.33, "RPBE": -0.43, "range": "1.95 eV, 107% of their mean size (0.22 eV without RPBE)", "signs": "agree"}, "clean": {"rev-vdW-DF2": -2.67, "r²SCAN+rVV10": -2.79, "optB88-vdW": -2.77, "RPBE": -1.76}}, "rise_from_the_clean_face_eV": {"rev-vdW-DF2": 0.51, "r²SCAN+rVV10": 0.41, "optB88-vdW": 0.44, "RPBE": 1.34, "range": "0.93 eV, 138% of their mean size (0.10 eV without RPBE)", "signs": "agree"}, "in_rev-vdW-DF2": {"bonded": "Si to 1 Si", "bonded_on_the_clean_face": "Si to 1 Si", "bonds_to_the_slab_Å": {"Si2–Si(s)": [2.4]}, "own_bonds_Å": {"I1–Si2": 2.52, "Si2–H3": 1.5, "Si2–I4": 2.52}, "bader_charge_e": -0.32, "bader_charges_e": {"I1": -0.48, "Si2": 1.26, "H3": -0.63, "I4": -0.47}, "work_function_eV": {"the_layer_alone": 3.35, "with_it": 3.66}, "wavenumbers_cm-1": "22 37 44 54 67 90 221 323 328 663 696 2115", "to_the_nearest_spectators_Å": ["I4–H(l) 3.00", "I4–H(l) 3.05", "Si2–H(l) 3.10"], "structure_Å": "I1 0.00 0.00 3.07; Si2 -2.44 0.05 2.45; H3 -3.01 -0.96 3.40; I4 -3.45 2.17 3.37; Si(s) -2.71 -0.29 0.09; H(l) -0.71 3.07 2.56; H(l) -5.50 0.54 1.81; H(l) -1.41 -2.77 1.70"}, "notes": ["Some of the clean face's values are from a cell of another width."], "doubts": ["Some of these results are doubtful; see the notes after them."], "notes_on_the_results": {"doubts": ["In rev-vdW-DF2 1 of 5 starts of SiHI2* on the clean face didn't stay as they were. The lowest of those became SiHI* + I*, 0.23 eV below the given state, which may be short-lived."]}, "run_times": ["a search for a fragment's layers with the learned potential PET-MAD (224 atoms): 6,146 s on 16 vCPUs (AMD EPYC).", "anneals by molecular dynamics, and relaxations with a learned potential, and not DFT (168 atoms): 145 s on one shared H100.", "relaxations with a learned potential, and not DFT, 2 runs (168 to 172 atoms): 1 to 2 s each on one shared H100.", "rev-vdW-DF2 relaxation of a slab in our DFT code, 4 runs (168 to 172 atoms): 158 to 957 s each on 16 vCPUs (AMD EPYC, Intel Xeon).", "rev-vdW-DF2 single point on a slab in our DFT code, with a search for lower electronic states, 4 runs (168 to 172 atoms): 89 to 353 s each on 16 vCPUs (AMD EPYC, Intel Xeon).", "a search for a fragment's poses with the learned potential PET-MAD (116 atoms): 771 s on 16 vCPUs (Intel Xeon).", "a search for a fragment's poses among spectators with the learned potential PET-MAD (172 atoms): 694 s on 16 vCPUs (AMD EPYC).", "r²SCAN+rVV10 single point on a slab in our DFT code, with a search for lower electronic states, 2 runs (168 to 172 atoms): 99 to 155 s each on 16 vCPUs (AMD EPYC, Intel Xeon).", "optB88-vdW single point on a slab in our DFT code, with a search for lower electronic states, 2 runs (168 to 172 atoms): 41 to 58 s each on 16 vCPUs (AMD EPYC).", "RPBE single point on a slab in our DFT code, with a search for lower electronic states, 2 runs (168 to 172 atoms): 33 to 65 s each on 16 vCPUs (AMD EPYC, Intel Xeon).", "rev-vdW-DF2 force constants of an adsorbate by finite differences in our DFT code (172 atoms): 504 s on 16 vCPUs (AMD EPYC)."]}